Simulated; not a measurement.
{"formula": "Ba2YSbO6", "space_group": "Fm-3m", "property": "refractive index and optical absorption", "method": {"name": "r²SCAN by independent particles, moved to HSE06's gap, without excitons, local fields, phonons or spin–orbit coupling", "program": "dft", "known_error": "In our tests on 54 crystals with direct gaps over 1.2 eV, it missed the refractive index measured below the gap by 3% on average, while Abbe numbers were about a quarter too high, and absorption near the edge was often only half the measured."}, "notes": ["If p, d or f levels of Sb form a band edge, spin–orbit coupling mixes them, which can brighten a weak or forbidden transition, though not one that parity forbids.", "The remaining notes are on the crystal's structure and ground state.", "The gap in r²SCAN is typically 20 to 30% too narrow, by our tests."], "values": {"refractive_index_at_long_wavelengths": 1.93, "electronic_permittivity": 3.72, "refractive_index_at_589_nm": 1.96, "abbe_number": 46, "onset_of_direct_absorption_at_1_per_μm_eV": 6.29, "onset_above_band_gap_eV": 0.56, "onset_of_direct_absorption_at_10_per_μm_eV": 6.76, "direct_absorption_at_589_nm_per_μm": 0, "efficiency_of_an_ideal_solar_cell_0.5_μm_thick_by_direct_absorption_percent": 0.0}, "structure": {"cell": {"a": 8.434}, "sites": [["Ba", "8c", 0.25, 0.25, 0.25], ["Y", "4a", 0, 0, 0], ["Sb", "4b", 0.5, 0.5, 0.5], ["O", "24e", 0.2639, 0, 0]], "relaxed_in": "r²SCAN", "starting_structure": "a calculated one from the Materials Project"}, "ground_state": {"method": "r²SCAN", "program": "dft", "energy_above_hull_meV_per_atom": 0, "magnetic_order": "none"}, "notes_on_the_results": {"notes": ["Every transition is moved up by 0.97 eV, which makes the least direct gap 5.73 eV, as in HSE06. That is also its band gap.", "The transition across r²SCAN's least direct gap, at Γ, is forbidden or nearly so: its Kane energy 2|p|²/m is under 0.01 eV. The first transition at that point whose mean Kane energy is 1 eV or more lies 0.56 eV higher.", "Direct absorption that is under 1 per μm, but can still matter in a thick piece, begins at the least direct gap of 5.73 eV.", "Up to 13 eV, the mean ε₂, smoothed, has peaks of 6.6 at 7.8 eV and 5.0 at 10.1 eV.", "The onsets share the error of HSE06's gap. In our tests on crystals other than halides to which it gave 4 to 6 eV, HSE06 missed 14 measured band gaps by 0.4 eV on average, nearly always too narrow, and 28 edges of absorption by as much, either way."]}, "run_times": {"this_property": ["HSE06 single point with band energies (10 atoms, 4×4×4 k-mesh, bands at 1 k-point): 18 s on 16 vCPUs (AMD EPYC).", "r²SCAN single point with independent-particle optics, 2 runs (10 atoms, 5×5×5 k-mesh): 5 s (1 k-point for the optics, 36 empty bands) and 85 s (47 empty bands) on 4 vCPUs (AMD EPYC).", "Together these used 11 vCPU-minutes."]}}